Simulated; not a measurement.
{"formula": "Hf2ZrZn9", "space_group": "R-3m", "property": "a calculation that gave no result", "of": {"calculation": "magnetocrystalline anisotropy", "settings": {"functional": "r2SCAN", "self-consistent": false}}, "method": {"name": "magnetocrystalline anisotropy, for the crystal as relaxed in r²SCAN", "program": "dft"}, "caution": "The crystal's structure or ground state is in some doubt; see the notes after the results.", "structure": {"cell": {"a": 5.168, "c": 24.39}, "sites": [["Hf", "6c", 0, 0, 0.1412], ["Zr", "3a", 0, 0, 0], ["Zn", "3b", 0, 0, 0.5], ["Zn", "6c", 0, 0, 0.3348], ["Zn", "18h", 0.163, 0.837, 0.249]], "relaxed_in": "r²SCAN", "starting_structure": "a calculated one from the Alexandria database"}, "ground_state": {"method": "r²SCAN", "program": "dft", "energy_above_hull_meV_per_atom": 5, "magnetic_order": "ferromagnetic"}, "notes_on_the_results": {"notes": ["The anisotropy is not settled, since the spins' response to spin–orbit coupling could not be solved.", "The remaining notes are on the crystal's structure and ground state.", "DFT often gives a metal weak moments that the real one lacks, so this one's may not be real."]}, "run_times": {"this_calculation": ["r²SCAN single point with force-theorem magnetic anisotropy, stopped by an error (12 atoms, 196 k-points, spin-polarised): 22 s on 16 vCPUs (AMD EPYC)."]}}